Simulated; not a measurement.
{"formula": "InNb2F11", "space_group": "Ibam", "property": "large polarons", "method": {"name": "r²SCAN, by Fröhlich's model and Feynman's solution of it, from the band masses, the Born charges and the vibrations at Γ", "program": "dft", "known_error": "In our tests on six simple semiconductors and halides, the electrons' coupling lay within 20% of the value that follows from measurements in five (listed by Devreese, arXiv:cond-mat/0004497) and was half of it in CuCl (whose measured phonon we took from memory), and holes, edges of d or f bands and compounds of Pb, Bi or Po weren't tested."}, "notes": ["Spin–orbit coupling is left out. Where an edge is made of the levels of In, other than s levels, it can change that carrier's mass severalfold, and the other values change with the mass.", "Masses are in electron masses, at the polar phonons' energy from each band edge, and α is the Fröhlich coupling. The model leaves out short-range forces, which can trap a carrier whatever its α.", "Here k is in the reciprocal vectors of the cell that is given.", "The remaining notes are on the crystal's structure and ground state.", "The gap of a halide in r²SCAN is typically 25 to 35% too narrow, by our tests."], "caution": "Some of these results are doubtful; see the notes after them.", "values": {"electron_frohlich_coupling": null, "electron_polaron_binding_meV": null, "electron_polaron_mass_m_e": null, "hole_frohlich_coupling": null, "hole_polaron_binding_meV": null, "hole_polaron_mass_m_e": null, "mean_longitudinal_polar_phonon_meV": null}, "structure": {"cell": {"a": 7.96, "b": 10.23, "c": 12.446}, "sites": [["In", "4a", 0, 0, 0.25], ["Nb", "8j", 0.1107, 0.3153, 0], ["F", "4d", 0.5, 0, 0], ["F", "8j", 0.1316, 0.7094, 0], ["F", "16k", 0.1007, 0.1825, 0.1058], ["F", "16k", 0.2351, 0.4018, 0.1074]], "relaxed_in": "r²SCAN", "starting_structure": "a calculated one from the Alexandria database"}, "ground_state": {"method": "r²SCAN", "program": "dft", "energy_above_hull_meV_per_atom": 40, "magnetic_order": "none"}, "notes_on_the_results": {"notes": ["A vibration at Γ is imaginary, at 30i cm⁻¹, so the crystal would distort. That vibration's kinetic energy is 100% F.", "ε∞ is 2.53. What follows is for the undistorted crystal, and leaves out any vibration that stays imaginary with the long wave's own field. By the others, 1/ε∞ − 1/ε₀, as a mean over directions, is 0.319. The longitudinal polar modes that screen most lie between 11 and 87 meV. One mean stands for them only roughly. Of all this, only ε∞ counts as a value.", "Electrons, at Γ: the conductivity mass is 3.2, and α uses ⟨√m⟩² = 4.2. Summed over the polar modes, α is 15.56, and with a mean phonon of 29 meV the length √(ħ/2mω) is 5.6 Å. The polaron is bound by 822 meV, and its mass is 9400. With the band's anisotropy, the coupling is taken to add to the polaron's mass as α = 20.25 would in a round band. By direction and band, the masses run from about 1.7 to 30 or more, so one mass stands for them only roughly. The polaron's binding and mass are unsure, since so strongly coupled a carrier may well trap itself and hop, which a large polaron's model doesn't describe. None of these numbers for the electrons counts as a value, since the crystal would distort.", "Holes, at the zone-boundary point k = (0, 0, 1): the conductivity mass is 2.8, and α uses ⟨√m⟩² = 3.4. Summed over the polar modes, α is 13.71, and with a mean phonon of 31 meV the length √(ħ/2mω) is 6.0 Å. The polaron is bound by 699 meV, and its mass is 4800. With the band's anisotropy, the coupling is taken to add to the polaron's mass as α = 17.81 would in a round band. By direction and band, the masses run from about 1.3 to 10 or more, so one mass stands for them only roughly. The polaron's binding and mass are unsure, since so strongly coupled a carrier may well trap itself and hop, which a large polaron's model doesn't describe. None of these numbers for the holes counts as a value, since the crystal would distort."]}, "run_times": {"this_property": ["r²SCAN DFPT Γ-point phonons, permittivity and Born charges with their ground state (28 atoms, 45 k-points, further k-points of its own for the field's response): 75 s on 16 vCPUs (AMD EPYC).", "r²SCAN single point with band energies, 2 runs (28 atoms, 3×3×3 k-mesh, bands at 56 k-points): 18 to 23 s each on 16 vCPUs (Intel Xeon).", "Together these used 31 vCPU-minutes."]}}